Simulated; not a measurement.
{"series": "on α-cristobalite SiO₂(101) with 4.9 single silanols per nm²: first MMe₃ binds at O–H and loses Me as CH₄; and in this step the radical NH₂ takes a hydrogen from the grafted group's Me", "what_changes": "the central atom M", "about": "These values are gathered from the members' own records, and the series may have further members that aren't given here. A pair of members is compared in the methods that have both. The methods disagree on it if two put it in opposite orders, each by more than any stated margin, and it's otherwise too close to tell if one is within that margin. Signs are counted likewise. A percentage is null where the mean size is within the margin. Agreement between methods doesn't show that they're right.", "quantities": [{"quantity": "the barrier from the lowest earlier minimum on the surface to the saddle, in eV", "methods_and_checks": ["Plane-wave PAW DFT on slabs in VASP 6.6.1, with no zero-point terms. A learned potential proposed the structures, r²SCAN+rVV10 converged them, and any other method is a single point on those. This sort of step hasn't been checked against measurements. Where 17 of our saddles' energies from the gas were set against experiments, mostly for small molecules on silicon and metals, r²SCAN+rVV10 was off by 0.38 eV on average (70% of their mean size), and too low in 16. On the same structures the error was 0.30 eV (55%) in rev-vdW-DF2, 0.28 eV (51%) in RPBE. These checks, and any counts of repeated searches, are from calculations in our DFT code, another code. On our DFT code's structures for 81 cases, VASP's barriers and energies differed from that code's by a mean 0.016 eV in r²SCAN+rVV10 (1.4% of their mean size), by 0.009 eV or less in HSE06-D3(BJ) and RPBE (under 1%), and by 0.031 eV in rev-vdW-DF2 (3%). In the 38 quickest of 64 cases that were repeated whole, r²SCAN+rVV10's values differed by a median 0.013 eV (1%). But three of those searches ended with another path or site, and had values up to fourfold, or 1.5 eV, apart. RPBE has no dispersion term, so can put a state that dispersion binds, as it does a large adsorbed molecule, far too high. The methods' agreement is therefore also counted without it."], "members": [{"member": "Al", "note": "Its own record lists a doubt. Its radical was aimed by rule, with no wider search. It takes a hydrogen bond from an OH at the path's start and at its top saddle.", "HSE06-D3(BJ)": 0.22, "rev-vdW-DF2": 0.09, "RPBE": 0.17}, {"member": "Ga", "note": "Its own record lists a doubt. Its radical was aimed by rule, with no wider search. It takes a hydrogen bond from an OH at the path's start, but not at its top saddle.", "r²SCAN+rVV10": 0.65, "HSE06-D3(BJ)": 0.68, "rev-vdW-DF2": 0.49, "RPBE": 0.53}, {"member": "In", "note": "Its own record lists a doubt. Its radical was aimed by rule, with no wider search. It takes a hydrogen bond from an OH neither at the path's start nor at its top saddle.", "r²SCAN+rVV10": 0.41, "HSE06-D3(BJ)": 0.43, "rev-vdW-DF2": 0.23, "RPBE": 0.15}]}, {"quantity": "the largest rise on the whole way from the reactants to the products, any desorption included, in eV", "methods_and_checks": ["Plane-wave PAW DFT on slabs in VASP 6.6.1, with no zero-point terms. A learned potential proposed the structures, r²SCAN+rVV10 converged them, and any other method is a single point on those. This sort of step hasn't been checked against measurements. Where 17 of our saddles' energies from the gas were set against experiments, mostly for small molecules on silicon and metals, r²SCAN+rVV10 was off by 0.38 eV on average (70% of their mean size), and too low in 16. On the same structures the error was 0.30 eV (55%) in rev-vdW-DF2, 0.28 eV (51%) in RPBE. These checks, and any counts of repeated searches, are from calculations in our DFT code, another code. On our DFT code's structures for 81 cases, VASP's barriers and energies differed from that code's by a mean 0.016 eV in r²SCAN+rVV10 (1.4% of their mean size), by 0.009 eV or less in HSE06-D3(BJ) and RPBE (under 1%), and by 0.031 eV in rev-vdW-DF2 (3%). In the 38 quickest of 64 cases that were repeated whole, r²SCAN+rVV10's values differed by a median 0.013 eV (1%). But three of those searches ended with another path or site, and had values up to fourfold, or 1.5 eV, apart. RPBE has no dispersion term, so can put a state that dispersion binds, as it does a large adsorbed molecule, far too high. The methods' agreement is therefore also counted without it."], "members": [{"member": "Al", "note": "Its own record lists a doubt. Its radical was aimed by rule, with no wider search. It takes a hydrogen bond from an OH at the path's start and at its top saddle.", "r²SCAN+rVV10": 0.35, "HSE06-D3(BJ)": 0.34, "rev-vdW-DF2": 0.32, "RPBE": 0.17}, {"member": "Ga", "note": "Its own record lists a doubt. Its radical was aimed by rule, with no wider search. It takes a hydrogen bond from an OH at the path's start, but not at its top saddle.", "r²SCAN+rVV10": 0.67, "HSE06-D3(BJ)": 0.68, "rev-vdW-DF2": 0.64, "RPBE": 0.53}, {"member": "In", "note": "Its own record lists a doubt. Its radical was aimed by rule, with no wider search. It takes a hydrogen bond from an OH neither at the path's start nor at its top saddle.", "r²SCAN+rVV10": 0.41, "HSE06-D3(BJ)": 0.43, "rev-vdW-DF2": 0.23, "RPBE": 0.29}], "agreement": {"margin": 0.03, "all methods but RPBE": {"on_each_member's_sign": {"agree": 3, "disagree": 0}, "on_each_pair's_order": {"agree": 2, "disagree": 1}}, "all methods": {"on_each_member's_sign": {"agree": 3, "disagree": 0}, "on_each_pair's_order": {"agree": 2, "disagree": 1}}, "HSE06-D3(BJ) against r²SCAN+rVV10": {"on_each_member's_sign": {"agree": 3, "disagree": 0}, "on_each_pair's_order": {"agree": 3, "disagree": 0}, "mean_difference": 0.00667, "mean_absolute_difference_as_percent_of_the_mean_size": 2.8, "mean_absolute_difference_in_changes_between_members_as_percent_of_their_mean_size": 9.4}, "rev-vdW-DF2 against r²SCAN+rVV10": {"on_each_member's_sign": {"agree": 3, "disagree": 0}, "on_each_pair's_order": {"agree": 2, "disagree": 1}, "mean_difference": -0.08, "mean_absolute_difference_as_percent_of_the_mean_size": 16.8, "mean_absolute_difference_in_changes_between_members_as_percent_of_their_mean_size": 46.9}, "RPBE against r²SCAN+rVV10": {"on_each_member's_sign": {"agree": 3, "disagree": 0}, "on_each_pair's_order": {"agree": 3, "disagree": 0}, "mean_difference": -0.147, "mean_absolute_difference_as_percent_of_the_mean_size": 30.8, "mean_absolute_difference_in_changes_between_members_as_percent_of_their_mean_size": 18.7}}}, {"quantity": "the saddle's energy from the gas, in eV", "methods_and_checks": ["Plane-wave PAW DFT on slabs in VASP 6.6.1, with no zero-point terms. A learned potential proposed the structures, r²SCAN+rVV10 converged them, and any other method is a single point on those. This sort of step hasn't been checked against measurements. Where 17 of our saddles' energies from the gas were set against experiments, mostly for small molecules on silicon and metals, r²SCAN+rVV10 was off by 0.38 eV on average (70% of their mean size), and too low in 16. On the same structures the error was 0.30 eV (55%) in rev-vdW-DF2, 0.28 eV (51%) in RPBE. These checks, and any counts of repeated searches, are from calculations in our DFT code, another code. On our DFT code's structures for 81 cases, VASP's barriers and energies differed from that code's by a mean 0.016 eV in r²SCAN+rVV10 (1.4% of their mean size), by 0.009 eV or less in HSE06-D3(BJ) and RPBE (under 1%), and by 0.031 eV in rev-vdW-DF2 (3%). In the 38 quickest of 64 cases that were repeated whole, r²SCAN+rVV10's values differed by a median 0.013 eV (1%). But three of those searches ended with another path or site, and had values up to fourfold, or 1.5 eV, apart. RPBE has no dispersion term, so can put a state that dispersion binds, as it does a large adsorbed molecule, far too high. The methods' agreement is therefore also counted without it."], "members": [{"member": "Al", "note": "Its own record lists a doubt. Its radical was aimed by rule, with no wider search. It takes a hydrogen bond from an OH at the path's start and at its top saddle.", "HSE06-D3(BJ)": -0.1, "rev-vdW-DF2": -0.35, "RPBE": -0.01}, {"member": "Ga", "note": "Its own record lists a doubt. Its radical was aimed by rule, with no wider search. It takes a hydrogen bond from an OH at the path's start, but not at its top saddle.", "r²SCAN+rVV10": 0.09, "HSE06-D3(BJ)": 0.15, "rev-vdW-DF2": -0.03, "RPBE": 0.28}, {"member": "In", "note": "Its own record lists a doubt. Its radical was aimed by rule, with no wider search. It takes a hydrogen bond from an OH neither at the path's start nor at its top saddle.", "r²SCAN+rVV10": 0.16, "HSE06-D3(BJ)": 0.21, "rev-vdW-DF2": 0.02, "RPBE": 0.29}]}, {"quantity": "the adsorption energy, in eV", "methods_and_checks": ["Plane-wave PAW DFT on slabs in VASP 6.6.1, with no zero-point terms. A learned potential proposed the structures, r²SCAN+rVV10 converged them, and any other method is a single point on those. This sort of step hasn't been checked against measurements. Where 17 of our saddles' energies from the gas were set against experiments, mostly for small molecules on silicon and metals, r²SCAN+rVV10 was off by 0.38 eV on average (70% of their mean size), and too low in 16. On the same structures the error was 0.30 eV (55%) in rev-vdW-DF2, 0.28 eV (51%) in RPBE. These checks, and any counts of repeated searches, are from calculations in our DFT code, another code. On our DFT code's structures for 81 cases, VASP's barriers and energies differed from that code's by a mean 0.016 eV in r²SCAN+rVV10 (1.4% of their mean size), by 0.009 eV or less in HSE06-D3(BJ) and RPBE (under 1%), and by 0.031 eV in rev-vdW-DF2 (3%). In the 38 quickest of 64 cases that were repeated whole, r²SCAN+rVV10's values differed by a median 0.013 eV (1%). But three of those searches ended with another path or site, and had values up to fourfold, or 1.5 eV, apart. RPBE has no dispersion term, so can put a state that dispersion binds, as it does a large adsorbed molecule, far too high. The methods' agreement is therefore also counted without it."], "members": [{"member": "Al", "note": "Its own record lists a doubt. Its radical was aimed by rule, with no wider search. It takes a hydrogen bond from an OH at the path's start and at its top saddle.", "HSE06-D3(BJ)": -0.32, "rev-vdW-DF2": -0.43, "RPBE": -0.18}, {"member": "Ga", "note": "Its own record lists a doubt. Its radical was aimed by rule, with no wider search. It takes a hydrogen bond from an OH at the path's start, but not at its top saddle.", "r²SCAN+rVV10": -0.55, "HSE06-D3(BJ)": -0.53, "rev-vdW-DF2": -0.52, "RPBE": -0.24}, {"member": "In", "note": "Its own record lists a doubt. Its radical was aimed by rule, with no wider search. It takes a hydrogen bond from an OH neither at the path's start nor at its top saddle.", "r²SCAN+rVV10": -0.25, "HSE06-D3(BJ)": -0.22, "rev-vdW-DF2": -0.21, "RPBE": 0.14}]}, {"quantity": "the reaction energy, in eV", "methods_and_checks": ["Plane-wave PAW DFT on slabs in VASP 6.6.1, with no zero-point terms. A learned potential proposed the structures, r²SCAN+rVV10 converged them, and any other method is a single point on those. This sort of step hasn't been checked against measurements. Where 17 of our saddles' energies from the gas were set against experiments, mostly for small molecules on silicon and metals, r²SCAN+rVV10 was off by 0.38 eV on average (70% of their mean size), and too low in 16. On the same structures the error was 0.30 eV (55%) in rev-vdW-DF2, 0.28 eV (51%) in RPBE. These checks, and any counts of repeated searches, are from calculations in our DFT code, another code. On our DFT code's structures for 81 cases, VASP's barriers and energies differed from that code's by a mean 0.016 eV in r²SCAN+rVV10 (1.4% of their mean size), by 0.009 eV or less in HSE06-D3(BJ) and RPBE (under 1%), and by 0.031 eV in rev-vdW-DF2 (3%). In the 38 quickest of 64 cases that were repeated whole, r²SCAN+rVV10's values differed by a median 0.013 eV (1%). But three of those searches ended with another path or site, and had values up to fourfold, or 1.5 eV, apart. RPBE has no dispersion term, so can put a state that dispersion binds, as it does a large adsorbed molecule, far too high. The methods' agreement is therefore also counted without it."], "members": [{"member": "Al", "note": "Its own record lists a doubt. Its radical was aimed by rule, with no wider search. It takes a hydrogen bond from an OH at the path's start and at its top saddle.", "r²SCAN+rVV10": -0.43, "HSE06-D3(BJ)": -0.43, "rev-vdW-DF2": -0.48, "RPBE": -0.48}, {"member": "Ga", "note": "Its own record lists a doubt. Its radical was aimed by rule, with no wider search. It takes a hydrogen bond from an OH at the path's start, but not at its top saddle.", "r²SCAN+rVV10": -0.3, "HSE06-D3(BJ)": -0.3, "rev-vdW-DF2": -0.32, "RPBE": -0.32}, {"member": "In", "note": "Its own record lists a doubt. Its radical was aimed by rule, with no wider search. It takes a hydrogen bond from an OH neither at the path's start nor at its top saddle.", "r²SCAN+rVV10": -0.24, "HSE06-D3(BJ)": -0.24, "rev-vdW-DF2": -0.25, "RPBE": -0.26}], "agreement": {"margin": 0.03, "all methods but RPBE": {"on_each_member's_sign": {"agree": 3, "disagree": 0}, "on_each_pair's_order": {"agree": 3, "disagree": 0}}, "all methods": {"on_each_member's_sign": {"agree": 3, "disagree": 0}, "on_each_pair's_order": {"agree": 3, "disagree": 0}}, "HSE06-D3(BJ) against r²SCAN+rVV10": {"on_each_member's_sign": {"agree": 3, "disagree": 0}, "on_each_pair's_order": {"agree": 3, "disagree": 0}, "mean_difference": 0.0, "mean_absolute_difference_as_percent_of_the_mean_size": 0.0, "mean_absolute_difference_in_changes_between_members_as_percent_of_their_mean_size": 0.0}, "rev-vdW-DF2 against r²SCAN+rVV10": {"on_each_member's_sign": {"agree": 3, "disagree": 0}, "on_each_pair's_order": {"agree": 3, "disagree": 0}, "mean_difference": -0.0267, "mean_absolute_difference_as_percent_of_the_mean_size": 8.2, "mean_absolute_difference_in_changes_between_members_as_percent_of_their_mean_size": 21.1}, "RPBE against r²SCAN+rVV10": {"on_each_member's_sign": {"agree": 3, "disagree": 0}, "on_each_pair's_order": {"agree": 3, "disagree": 0}, "mean_difference": -0.03, "mean_absolute_difference_as_percent_of_the_mean_size": 9.3, "mean_absolute_difference_in_changes_between_members_as_percent_of_their_mean_size": 15.8}}}]}